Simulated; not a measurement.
{"formula": "LiCrSi2O6", "space_group": "C2/c", "property": "magnetocrystalline anisotropy and orbital moments", "method": {"name": "r²SCAN with spin–orbit coupling, in the projected form, by second variation", "program": "dft", "known_error": "On insulators with first-row d³ or high-spin d⁵ ions in our tests, it missed the measured anisotropy by up to 0.35 meV per magnetic atom. On eight of those in the DFT code, second variation missed by up to 0.13 meV, which was half of that crystal's measured value, and gave the wrong sign for one with a tiny anisotropy. r²SCAN has no unique form for spins that can tilt. On 60 random magnets with small cells, in the DFT code but with older PAW data and coarser k-meshes, the spin–orbit part in its multicollinear form, which we trust less, differed from the projected form's by a median of 21%, and had the other sign for 6. In the projected form, second variation came within 10% of self-consistent runs for 56 of the 58 of those that had both."}, "notes": ["These values belong to the calculated collinear order, which may well not be the real one, and another order would have others.", "Spin–orbit coupling is added to the collinear state by second variation. In r²SCAN the spin moments within atomic spheres are Cr ±2.38 μB. This calculation leaves out the U, so its moments and gap differ from the ground state's. Without spin–orbit coupling, and on a rough k-mesh, the gap is about 3.4 eV.", "The anisotropy is for 0 K, and includes the dipolar energy. We haven't tested the orbital moments against measurements.", "The remaining notes are on the crystal's structure and ground state.", "In our tests on oxides, the gap in r²SCAN with a U missed measured ones by 0.5 eV on average, and was about as often too wide as too narrow.", "r²SCAN+U can choose the wrong magnetic order, or give one to a crystal that really has none."], "caution": "Some of these results are doubtful; see the notes after them.", "structure": {"cell": {"a": 9.579, "b": 8.604, "c": 5.282, "beta": 110.29}, "sites": [["Li", "4e", 0, 0.242, 0.25], ["Cr", "4e", 0, 0.5914, 0.25], ["Si", "8f", 0.2008, 0.0916, 0.7365], ["O", "8f", 0.1161, 0.4143, 0.1477], ["O", "8f", 0.1305, 0.2614, 0.6694], ["O", "8f", 0.1425, -0.0022, 0.4515]], "relaxed_in": "r²SCAN+U (U = 1 eV on Cr)", "starting_structure": "a calculated one from the Materials Project"}, "values": {"anisotropy_constant_MJ_per_m3": 0.024, "anisotropy_energy_meV_per_magnetic_atom": 0.015, "easy_axis": "[1 0 0.93]", "hard_axis": "[−0.11 0 1]", "direction_is_clear_of_the_known_error": false, "orbital_moments_μB": {"spins along [1 0 0.93]": {"Cr": -0.025}, "spins along b": {"Cr": -0.025}}}, "ground_state": {"method": "r²SCAN+U", "program": "dft", "energy_above_hull_meV_per_atom": 0, "magnetic_order": "antiferromagnetic", "kind_of_order_is_decided_in_this_method": false}, "notes_on_the_results": {"notes": ["In the calculated order, spins are opposed in all of the Cr–Cr pairs at 3.07 Å. The real crystal's pattern can be another.", "The easiest direction comes out as [1 0 0.93]. Spins along b cost 0.0154 meV per magnetic atom more, and along [−0.11 0 1], the hardest, 0.0419. The barrier between the first two is K = 0.0241 MJ/m³, to within about 0.0002 from the k-points and their smearing. K is less than semilocal functionals usually miss by in an insulator, so which direction is easier isn't settled.", "In meV per magnetic atom, the energy along b less that along [1 0 0.93] is made of +0.0076 from spin–orbit coupling in second variation and +0.0078 from the dipolar fields between the atoms (without a sample's shape). Half the change in each element's spin–orbit energy is Li +0.0000, Cr +0.0077, Si +0.0003, O −0.0005. That splits what two elements cause together equally between them, and would add up to the first part if second order were exact.", "Orbital moments are means over a site's atoms, projected on orthogonalised (Löwdin) atomic orbitals, in second variation, and positive where parallel to the atom's spin.", "The dipolar part is summed over the spin density of the run without spin–orbit coupling. It leaves out each atom's field on itself, taking an atom to be all the points that lie nearest to it. With touching spheres as the atoms, it would be +0.0089 meV per magnetic atom, in place of +0.0078.", "In its projected form, r²SCAN sees the spin density only along the direction that is being tested, so a tilt of the spins away from that direction has no exchange field.", "The finest k-mesh has 480 points, with a smearing of 0.05 eV. The directions are compared by their free energies at that smearing. The PAW data and the cutoff, of 594 eV, are the defaults of the DFT code.", "The remaining notes are on the crystal's structure and ground state.", "The magnetic order is undecided, since the lowest states are too close to rank with confidence.", "The gap depends on the order: in r²SCAN+U and on the same k-points, another state, with a net moment of 3.0 μB per formula unit, has a gap that is 0.30 eV narrower."]}, "run_times": {"this_property": ["r²SCAN single point (20 atoms, 60 k-points, spin-polarised): 31 s on 4 vCPUs (Intel Xeon).", "NumPy and SciPy, dipolar sum over the spin density: 14 s on 4 vCPUs (Intel Xeon).", "r²SCAN single point with force-theorem magnetic anisotropy, continued from the converged state (20 atoms, 60 k-points, 480-point k-mesh for the non-self-consistent bands, spin-polarised): 5.0 min on 4 vCPUs (Intel Xeon).", "Together these used 23 vCPU-minutes."]}}